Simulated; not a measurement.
{"formula": "Cu2CdSiTe4", "space_group": "I-42m", "property": "surface energy and band edges", "of": {"face": "(1 1 0)", "terminations": ["Te, with 2 Cu at 0.17 Å beneath it as cut", "CdSiTe2, with Te at 1.99 Å beneath it as cut"]}, "method": {"name": "r²SCAN+rVV10 on a slab, with HSE06 for the band edges that are marked so", "program": "dft", "known_error": "In our tests on ten faces, ionisation energies were on average 0.4 eV off in HSE06 and 0.8 in r²SCAN, and up to 1.1 and 1.7 too low (MgO), and seven faces' affinities 0.3 and 0.4 eV off on average, and up to 0.9 and 1.2; the surface energy is untested."}, "notes": ["The band edges given are the crystal's own.", "The surface stress is rough: in our test on one face of a metal, it went from 0.8 to 1.9 N/m with the mesh and the thickness.", "The cut breaks 3.9 Cu–Te (2.56 Å), 2.0 Cd–Te (2.83 Å) and 2.0 Si–Te (2.55 Å) bonds per nm², for the two new faces together.", "The slab's two sides differ, so its energy and stress are their means, and any pair of numbers is in the order of the terminations.", "The slab is bare and stoichiometric. A learned potential (PET-OMat) chose its cut and starting positions, from which r²SCAN+rVV10 relaxed it, with its middle held. A reconstruction may have been missed.", "The remaining notes are on the crystal's structure and ground state.", "r²SCAN+rVV10 puts Cu's and Ag's filled d levels too high, so such a compound's gap is typically 0.6 to 1.1 eV too narrow, and can close.", "With spin–orbit coupling a gap in r²SCAN+rVV10 is usually too narrow, so it needn't be nearer the real one than the gap without."], "caution": "Some of these results are doubtful; see the notes after them.", "structure": {"cell": {"a": 6.117, "c": 11.784}, "sites": [["Cu", "4d", 0, 0.5, 0.25], ["Cd", "2a", 0, 0, 0], ["Si", "2b", 0, 0, 0.5], ["Te", "8i", 0.2299, 0.2299, 0.3651]], "relaxed_in": "r²SCAN+rVV10", "starting_structure": "a calculated one from the Materials Project", "slab": {"atoms": 40, "thickness_A": 21.6, "surface_cell": {"a": 7.31, "b": 7.31, "gamma": 107.4}}}, "values": {"mean_surface_energy_J_per_m2": 0.6, "ionisation_energy_eV": [5.36, 5.0], "electron_affinity_eV": [4.61, 4.25], "ionisation_energy_hse06_eV": [5.81, 5.22], "electron_affinity_hse06_eV": [4.52, 3.93], "work_function_eV": [5.28, 4.92], "mean_tensile_surface_stress_averaged_over_directions_N_per_m": 0.6, "outer_atoms_move_out_from_slab_middle_A": [{"Te": 0.3}, {"Cd": -0.57, "Si": 0.1, "Te": 0.15}]}, "ground_state": {"method": "r²SCAN+rVV10", "program": "dft", "energy_above_hull_meV_per_atom": 6, "magnetic_order": "none"}, "notes_on_the_results": {"notes": ["The slab has no gap, because its faces have states of their own or charge passes between them. Moments or a larger reconstruction could open a gap and lower the energy.", "HSE06 was run on a mesh that is coarse for a slab with no gap, so its band edges are less sure.", "The values leave out spin–orbit coupling, which takes the crystal's gap from 0.75 to 0.58 eV, and can move both band edges.", "Another cut of this face gives 0.66 J/m²."]}, "run_times": {"this_property": ["The learned potential PET-OMat, first guess at the structure, which DFT may not use (8 atoms): 10 s on 4 vCPUs (AMD EPYC).", "The learned potential PET-OMat, screening and relaxations of candidate slabs, 3 runs (at most 128 atoms): from 43 s (1 face) to 3.1 min (12 faces) on 16 vCPUs (Intel Xeon), summing to 5.0 min.", "r²SCAN+rVV10 relaxation in a fixed cell, 11 runs (cell with vacuum): from 88 s (24 atoms, 25 k-points, 3 steps) to 30 min (64 atoms, 8 k-points, 4 steps) on 16 vCPUs (AMD EPYC), summing to 2.1 h.", "r²SCAN+rVV10 single point, 19 runs: from 29 s (24 atoms, 9 k-points, cell with vacuum) to 14 min (64 atoms, 12 k-points, cell with vacuum) on 16 vCPUs, summing to 81 min.", "r²SCAN+rVV10 single point, 5 runs: from 17 s (8 atoms, 128 k-points) to 67 s (24 atoms, 9 k-points, cell with vacuum) on 4 vCPUs (AMD EPYC), summing to 3.5 min.", "r²SCAN+rVV10 single point (64 atoms, 40 k-points, cell with vacuum): 9.9 min on 32 vCPUs (AMD EPYC).", "r²SCAN+rVV10 single point with band energies, 4 runs (cell with vacuum): from 3.5 min (40 atoms, 16 k-points, bands at 20 k-points) to 31 min (64 atoms, 12 k-points, bands at 17 k-points) on 16 vCPUs (AMD EPYC), summing to 53 min.", "r²SCAN+rVV10 single point with band energies, 2 runs (8 atoms, bands at 1 k-point): 11 s (75 k-points) and 12 s (5×5×5 k-mesh) on 4 vCPUs (AMD EPYC).", "HSE06 single point with band energies (8 atoms, 75 k-points, bands at 3 k-points): 56 s on 16 vCPUs (AMD EPYC).", "HSE06 single point, 3 runs (24 atoms, 9 k-points, cell with vacuum): 4.6 to 13 min each on 16 vCPUs (AMD EPYC), summing to 23 min.", "HSE06 single point, 2 runs (48 atoms, 6 k-points, cell with vacuum): 33 min to 3.1 h each on 32 vCPUs (AMD EPYC).", "Together these used 199 vCPU-hours.", "These runs were for 5 cuts of its faces together."]}}